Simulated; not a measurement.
{"material": "Pm-3m HfRu(110) on Pnma CoB(210)", "family": "joints between two conductors", "design": {"substrate": "CoB", "film": "HfRu", "fit": 1}, "method": "One abrupt interface between two stoichiometric slabs in vacuum, at 0 K, with the film strained to the substrate. Each crystal was relaxed beforehand in r²SCAN+rVV10 in VASP. The learned potential PET-MAD ranked its faces and endings, and with D3 chose the arrangement, and but for a ferromagnet set the film's thinning and inner displacements and each slab's far face, which DFT holds as they are. r²SCAN+rVV10 in our DFT code (PAW, 480 eV, dipole correction) relaxed up to 6 Å on each side of the interface, and the same atoms of each slab alone, for up to three pairs of endings. The values are those of the pair with the highest work of separation less what its two cuts cost in the potential.", "check_against_measurements": {"summary": "The works were compared with published values for 30 pairs. The 6 pairs of solid elements, whose values rest on estimated surface energies, were 0.27 J/m² off (root mean square), but the 24 of a metal on a carbide, nitride or boride, mostly measured as liquid drops and then raised by 28% (the median by which the solid metals' calculated surface energies exceed their liquids' measured surface tensions), were 1.3 J/m² too high on average, and their differences hardly beat predicting none (1.15 against 1.26 J/m²). The work functions of 41 faces, nearly all of elements, were 0.31 eV off, and 0.11 eV too low on average. Works between other compounds, and the distance, are unchecked. About a fifth of the library was added after this comparison: most of its magnets, ordered alloys and semimetals, every crystal of over 24 atoms, and those with Pr, Nd or a noble gas.", "properties": {"work of separation": {"bar": "missed, with an error in a change of 1.18 J/m², against a bar of 0.45 and 1.44 for predicting no change", "least_change_taken_as_resolved": "1.45 J/m²"}, "contact potential": {"bar": "missed, with an error in a change of 0.41 eV, against a bar of 0.30 and 0.82 for predicting no change", "least_change_taken_as_resolved": "0.45 eV"}}}, "warnings": ["Nothing tests whether the two crystals would react, or whether this interface could be grown. Other faces, endings or oxygen contents can give very different values."], "substrate": {"formula": "CoB", "space_group": "Pnma", "lattice_lengths_A": [5.106, 3.041, 3.88], "face": "(210)", "cells_in_the_ending": 1, "outer_planes_before_relaxing": "Co₂B₂, Co₂B₂ at 0.6 Å, Co₂B₂ at 2.0 Å, Co₂B₂ at 2.6 Å", "bare_work_function_eV": 5.39}, "film": {"formula": "HfRu", "space_group": "Pm-3m", "lattice_lengths_A": [3.219, 3.219, 3.219], "face": "(110)", "cells_in_the_ending": 1, "outer_planes_before_relaxing": "HfRu, HfRu at 2.3 Å", "bare_work_function_eV": 4.39}, "fit": "6 cells of HfRu(110) on 3 of CoB(210), with [1-12] along [1-20], in 92.4 Å² and 216 atoms; the film is strained by +4.4% and +0.7% in the plane and −2.0% along its normal", "values": {"work_of_separation_J_per_m2": 4.4, "shortest_distance_across_A": 2.1, "contact_potential_eV": -0.99}, "standard_errors": {}, "definitions": {"work_of_separation_J_per_m2": "The energy to part the interface into two relaxed slabs, with the film still strained.", "shortest_distance_across_A": "The shortest distance between an atom of the substrate and one of the film.", "contact_potential_eV": "The film's work function less the substrate's, on the bare faces that join."}, "search": ["the learned potential PET-MAD, with D3's dispersion, relaxed 32 placings, and has a work of separation of 4.53 J/m² for this one", "CoB ends, before relaxing and in one cell of its face, in Co₂B₂, Co₂B₂ at 0.6 Å, Co₂B₂ at 2.0 Å, Co₂B₂ at 2.6 Å", "HfRu ends, before relaxing and in one cell of its face, in HfRu, HfRu at 2.3 Å"], "other_endings": [], "bonding": "shortest distance across 2.10 Å (Ru–B, the film's atom first); contacts within 1.17 times their covalent radii and 0.7 Å of both atoms' shortest: Ru–B 8.7 per nm² at 2.10–2.62 Å, Hf–B 11.9 per nm² at 2.31–3.01 Å, Hf–Co 14.1 per nm² at 2.40–3.07 Å, Ru–Co 11.9 per nm² at 2.41–3.09 Å", "structure": {"cell_A": [[0.0, 7.941, 0.0], [-11.64, 0.0, 0.0], [0.0, 0.0, 38.4]], "symbols": "B B Co Co Co Co B B B B Co Co Co Co B B B B Co Co Co Co B B B B Co Co Co Co B B B B Co Co Co Co B B B B Co Co Co Co B B B B Co Co Co Co B B B B Co Co Co Co B B B B Co Co Co Co B B B B Co Co Co Co B B B B Co Co Co Co B B B B Co Co Co Co B B B B Co Co Co Co B B B B Co Co Co Co B B B B Co Co Co Co B B B B Co Co Co Co B B B B Co Co Co Co B B B B Co Co Co Co B B Hf Ru Hf Ru Hf Ru Hf Ru Hf Ru Hf Ru Hf Ru Hf Ru Hf Ru Hf Ru Hf Ru Hf Ru Hf Ru Hf Ru Hf Ru Hf Ru Hf Ru Hf Ru Hf Ru Hf Ru Hf Ru Hf Ru Hf Ru Hf Ru Hf Ru Hf Ru Hf Ru Hf Ru Hf Ru Hf Ru Hf Ru Hf Ru Hf Ru Hf Ru Hf Ru Hf Ru", "substrate_atoms": 144, "positions_from_the_learned_potential_A": [[-6.35, 2.43, 7.44], [-7.24, 6.4, 7.44], [-7.24, 4.35, 7.65], [-6.34, 0.38, 7.65], [-4.38, 1.99, 7.97], [-5.32, 5.97, 7.97], [-5.32, 3.85, 7.92], [-4.38, 7.82, 7.92], [-6.29, 4.73, 9.33], [-7.29, 0.76, 9.33], [-7.27, 6.63, 9.49], [-6.31, 2.66, 9.49], [-4.38, 4.25, 9.92], [-5.32, 0.28, 9.92], [-5.33, 6.13, 10.02], [-4.37, 2.16, 10.02], [-6.3, 7.05, 11.28], [-7.28, 3.08, 11.28], [-7.27, 0.97, 11.42], [-6.31, 4.94, 11.42], [-4.37, 6.57, 11.84], [-5.33, 2.6, 11.84], [-5.33, 0.48, 12.0], [-4.37, 4.45, 12.0], [-6.31, 1.43, 13.23], [-7.27, 5.4, 13.23], [-7.27, 3.28, 13.39], [-6.31, 7.25, 13.39], [-4.37, 0.94, 13.79], [-5.34, 4.91, 13.8], [-5.36, 2.8, 13.93], [-4.38, 6.77, 13.95], [-6.33, 3.74, 15.19], [-7.28, 7.7, 15.23], [-7.29, 5.61, 15.35], [-6.32, 1.62, 15.32], [-4.37, 3.24, 15.65], [-5.35, 7.23, 15.76], [-5.37, 5.12, 15.91], [-4.36, 1.12, 15.86], [-6.32, 6.08, 17.2], [-7.27, 2.09, 17.22], [-7.18, 0.05, 17.4], [-6.35, 3.93, 17.34], [-4.43, 5.54, 17.65], [-5.21, 1.72, 17.59], [-5.2, 7.52, 18.07], [-4.36, 3.49, 17.57], [-2.47, 2.43, 7.44], [-3.36, 6.4, 7.44], [-3.36, 4.35, 7.65], [-2.46, 0.38, 7.65], [-0.5, 1.99, 7.97], [-1.44, 5.97, 7.97], [-1.44, 3.85, 7.92], [-0.5, 7.82, 7.92], [-2.41, 4.73, 9.33], [-3.41, 0.76, 9.33], [-3.39, 6.63, 9.49], [-2.43, 2.66, 9.49], [-0.5, 4.25, 9.92], [-1.44, 0.28, 9.92], [-1.45, 6.13, 10.02], [-0.49, 2.16, 10.02], [-2.42, 7.05, 11.28], [-3.4, 3.08, 11.28], [-3.39, 0.97, 11.42], [-2.43, 4.94, 11.42], [-0.49, 6.57, 11.84], [-1.45, 2.6, 11.84], [-1.45, 0.48, 12.0], [-0.49, 4.45, 12.0], [-2.43, 1.43, 13.23], [-3.39, 5.4, 13.23], [-3.39, 3.28, 13.39], [-2.43, 7.25, 13.39], [-0.48, 0.92, 13.79], [-1.45, 4.92, 13.81], [-1.45, 2.8, 13.94], [-0.47, 6.77, 13.95], [-2.4, 3.73, 15.17], [-3.41, 7.68, 15.18], [-3.4, 5.59, 15.33], [-2.42, 1.6, 15.28], [-0.5, 3.22, 15.75], [-1.47, 7.19, 15.74], [-1.47, 5.11, 15.91], [-0.45, 1.11, 15.87], [-2.45, 6.0, 17.28], [-3.34, 2.05, 17.08], [-3.39, 7.86, 17.28], [-2.47, 3.91, 17.26], [-0.51, 5.42, 17.7], [-1.45, 1.55, 17.54], [-1.49, 7.45, 17.72], [-0.57, 3.35, 17.99], [-10.23, 2.43, 7.44], [-11.12, 6.4, 7.44], [-11.12, 4.35, 7.65], [-10.22, 0.38, 7.65], [-8.26, 1.99, 7.97], [-9.2, 5.97, 7.97], [-9.2, 3.85, 7.92], [-8.26, 7.82, 7.92], [-10.17, 4.73, 9.33], [-11.17, 0.76, 9.33], [-11.15, 6.63, 9.49], [-10.19, 2.66, 9.49], [-8.26, 4.25, 9.92], [-9.2, 0.28, 9.92], [-9.21, 6.13, 10.02], [-8.25, 2.16, 10.02], [-10.18, 7.05, 11.28], [-11.16, 3.08, 11.28], [-11.15, 0.97, 11.42], [-10.19, 4.94, 11.42], [-8.25, 6.57, 11.84], [-9.21, 2.6, 11.84], [-9.21, 0.48, 12.0], [-8.25, 4.45, 12.0], [-10.19, 1.43, 13.23], [-11.15, 5.4, 13.23], [-11.15, 3.28, 13.39], [-10.19, 7.25, 13.39], [-8.24, 0.92, 13.8], [-9.21, 4.92, 13.8], [-9.2, 2.81, 13.93], [-8.25, 6.78, 13.97], [-10.18, 3.74, 15.15], [-11.15, 7.68, 15.22], [-11.14, 5.61, 15.36], [-10.21, 1.64, 15.26], [-8.25, 3.26, 15.75], [-9.21, 7.24, 15.86], [-9.22, 5.14, 15.91], [-8.21, 1.16, 15.88], [-10.18, 5.99, 17.36], [-11.18, 2.03, 17.27], [-11.19, 7.81, 17.36], [-10.22, 3.88, 17.16], [-8.27, 5.51, 17.72], [-9.27, 1.55, 17.49], [-9.12, 7.46, 17.96], [-8.36, 3.36, 17.98], [-8.6, 5.28, 30.96], [-11.52, 5.28, 30.78], [-10.55, 3.96, 28.76], [-9.58, 6.6, 28.72], [-8.61, 5.28, 26.47], [-11.52, 5.28, 26.47], [-10.56, 3.95, 24.24], [-9.59, 6.6, 24.25], [-8.61, 5.27, 22.0], [-11.51, 5.29, 22.02], [-10.42, 4.01, 19.65], [-9.7, 6.64, 19.8], [-2.78, 5.28, 30.96], [-5.7, 5.28, 30.78], [-4.73, 3.96, 28.76], [-3.76, 6.6, 28.72], [-2.79, 5.28, 26.47], [-5.7, 5.28, 26.47], [-4.72, 3.96, 24.24], [-3.74, 6.6, 24.25], [-2.78, 5.29, 21.97], [-5.67, 5.27, 22.02], [-4.77, 3.97, 19.79], [-3.79, 6.69, 19.81], [-10.54, 7.92, 30.96], [-1.82, 7.93, 30.78], [-0.85, 6.6, 28.76], [-11.52, 1.31, 28.72], [-10.55, 7.93, 26.47], [-1.82, 7.93, 26.47], [-0.85, 6.61, 24.24], [-11.52, 1.32, 24.23], [-10.55, 0.04, 21.99], [-1.83, 0.03, 21.98], [-0.83, 6.67, 19.86], [-11.46, 1.42, 19.67], [-4.72, 7.92, 30.96], [-7.64, 7.93, 30.78], [-6.67, 6.6, 28.76], [-5.7, 1.31, 28.72], [-4.73, 7.93, 26.47], [-7.64, 7.93, 26.47], [-6.67, 6.6, 24.25], [-5.69, 1.3, 24.25], [-4.73, 7.9, 21.99], [-7.67, 7.87, 22.03], [-6.73, 6.48, 19.69], [-5.78, 1.12, 19.87], [-0.84, 2.63, 30.96], [-3.76, 2.63, 30.78], [-2.79, 1.31, 28.76], [-1.82, 3.96, 28.72], [-0.85, 2.63, 26.47], [-3.76, 2.63, 26.47], [-2.78, 1.32, 24.23], [-1.82, 3.95, 24.23], [-0.83, 2.65, 21.9], [-3.76, 2.63, 21.96], [-2.91, 1.34, 19.6], [-1.7, 4.01, 19.78], [-6.66, 2.63, 30.96], [-9.58, 2.63, 30.78], [-8.61, 1.31, 28.76], [-7.64, 3.96, 28.72], [-6.67, 2.63, 26.47], [-9.58, 2.63, 26.47], [-8.62, 1.3, 24.25], [-7.64, 3.96, 24.25], [-6.65, 2.59, 22.03], [-9.56, 2.64, 22.0], [-8.5, 1.28, 19.75], [-7.57, 3.91, 19.87]], "relaxed_positions_A": [[-6.35, 2.43, 7.44], [-7.24, 6.4, 7.44], [-7.24, 4.35, 7.65], [-6.34, 0.38, 7.65], [-4.38, 1.99, 7.97], [-5.32, 5.97, 7.97], [-5.32, 3.85, 7.92], [-4.38, 7.82, 7.92], [-6.29, 4.73, 9.33], [-7.29, 0.76, 9.33], [-7.27, 6.63, 9.49], [-6.31, 2.66, 9.49], [-4.38, 4.25, 9.92], [-5.32, 0.28, 9.92], [-5.33, 6.13, 10.02], [-4.37, 2.16, 10.02], [-6.3, 7.05, 11.28], [-7.28, 3.08, 11.28], [-7.27, 0.97, 11.42], [-6.31, 4.94, 11.42], [-4.37, 6.57, 11.84], [-5.33, 2.6, 11.84], [-5.33, 0.48, 12.0], [-4.37, 4.45, 12.0], [-6.31, 1.43, 13.23], [-7.27, 5.4, 13.23], [-7.27, 3.28, 13.39], [-6.31, 7.25, 13.39], [-4.38, 0.95, 13.79], [-5.33, 4.93, 13.8], [-5.35, 2.81, 13.93], [-4.38, 6.77, 13.96], [-6.34, 3.77, 15.19], [-7.27, 7.72, 15.22], [-7.28, 5.62, 15.38], [-6.32, 1.64, 15.35], [-4.39, 3.26, 15.68], [-5.33, 7.25, 15.78], [-5.37, 5.14, 15.94], [-4.35, 1.14, 15.88], [-6.31, 6.1, 17.23], [-7.27, 2.11, 17.23], [-7.2, 0.06, 17.42], [-6.32, 3.93, 17.38], [-4.41, 5.57, 17.7], [-5.2, 1.74, 17.61], [-5.22, 7.54, 18.05], [-4.33, 3.51, 17.61], [-2.47, 2.43, 7.44], [-3.36, 6.4, 7.44], [-3.36, 4.35, 7.65], [-2.46, 0.38, 7.65], [-0.5, 1.99, 7.97], [-1.44, 5.97, 7.97], [-1.44, 3.85, 7.92], [-0.5, 7.82, 7.92], [-2.41, 4.73, 9.33], [-3.41, 0.76, 9.33], [-3.39, 6.63, 9.49], [-2.43, 2.66, 9.49], [-0.5, 4.25, 9.92], [-1.44, 0.28, 9.92], [-1.45, 6.13, 10.02], [-0.49, 2.16, 10.02], [-2.42, 7.05, 11.28], [-3.4, 3.08, 11.28], [-3.39, 0.97, 11.42], [-2.43, 4.94, 11.42], [-0.49, 6.57, 11.84], [-1.45, 2.6, 11.84], [-1.45, 0.48, 12.0], [-0.49, 4.45, 12.0], [-2.43, 1.43, 13.23], [-3.39, 5.4, 13.23], [-3.39, 3.28, 13.39], [-2.43, 7.25, 13.39], [-0.49, 0.93, 13.79], [-1.44, 4.93, 13.8], [-1.45, 2.81, 13.94], [-0.47, 6.77, 13.94], [-2.42, 3.74, 15.17], [-3.4, 7.7, 15.18], [-3.4, 5.59, 15.36], [-2.43, 1.6, 15.3], [-0.51, 3.24, 15.76], [-1.45, 7.21, 15.72], [-1.46, 5.12, 15.92], [-0.46, 1.13, 15.88], [-2.42, 6.02, 17.28], [-3.33, 2.08, 17.1], [-3.39, 7.86, 17.31], [-2.43, 3.93, 17.29], [-0.49, 5.47, 17.74], [-1.44, 1.58, 17.58], [-1.47, 7.47, 17.69], [-0.54, 3.39, 17.99], [-10.23, 2.43, 7.44], [-11.12, 6.4, 7.44], [-11.12, 4.35, 7.65], [-10.22, 0.38, 7.65], [-8.26, 1.99, 7.97], [-9.2, 5.97, 7.97], [-9.2, 3.85, 7.92], [-8.26, 7.82, 7.92], [-10.17, 4.73, 9.33], [-11.17, 0.76, 9.33], [-11.15, 6.63, 9.49], [-10.19, 2.66, 9.49], [-8.26, 4.25, 9.92], [-9.2, 0.28, 9.92], [-9.21, 6.13, 10.02], [-8.25, 2.16, 10.02], [-10.18, 7.05, 11.28], [-11.16, 3.08, 11.28], [-11.15, 0.97, 11.42], [-10.19, 4.94, 11.42], [-8.25, 6.57, 11.84], [-9.21, 2.6, 11.84], [-9.21, 0.48, 12.0], [-8.25, 4.45, 12.0], [-10.19, 1.43, 13.23], [-11.15, 5.4, 13.23], [-11.15, 3.28, 13.39], [-10.19, 7.25, 13.39], [-8.25, 0.94, 13.79], [-9.2, 4.94, 13.79], [-9.2, 2.82, 13.94], [-8.25, 6.78, 13.98], [-10.2, 3.76, 15.14], [-11.13, 7.7, 15.21], [-11.13, 5.62, 15.38], [-10.21, 1.64, 15.28], [-8.26, 3.28, 15.75], [-9.19, 7.25, 15.86], [-9.22, 5.16, 15.93], [-8.22, 1.18, 15.89], [-10.17, 6.02, 17.38], [-11.18, 2.05, 17.24], [-11.18, 7.85, 17.36], [-10.21, 3.89, 17.19], [-8.26, 5.52, 17.74], [-9.27, 1.6, 17.51], [-9.11, 7.48, 17.96], [-8.34, 3.39, 18.0], [-8.61, 5.31, 30.96], [-11.52, 5.31, 30.78], [-10.55, 3.99, 28.75], [-9.58, 6.64, 28.72], [-8.62, 5.32, 26.47], [-11.53, 5.32, 26.47], [-10.57, 3.99, 24.23], [-9.6, 6.64, 24.25], [-8.63, 5.31, 22.0], [-11.52, 5.34, 22.04], [-10.4, 4.08, 19.66], [-9.75, 6.7, 19.8], [-2.79, 5.31, 30.96], [-5.7, 5.31, 30.78], [-4.73, 3.99, 28.75], [-3.76, 6.64, 28.72], [-2.8, 5.32, 26.47], [-5.71, 5.32, 26.47], [-4.72, 3.99, 24.25], [-3.76, 6.64, 24.26], [-2.79, 5.32, 22.0], [-5.69, 5.3, 22.05], [-4.77, 4.02, 19.82], [-3.81, 6.69, 19.86], [-10.55, 7.96, 30.96], [-1.82, 7.96, 30.78], [-0.85, 6.64, 28.75], [-11.52, 1.35, 28.72], [-10.56, 7.96, 26.47], [-1.83, 7.96, 26.47], [-0.85, 6.65, 24.24], [-11.53, 1.36, 24.24], [-10.56, 0.08, 22.0], [-1.85, 0.08, 22.01], [-0.89, 6.72, 19.87], [-11.46, 1.52, 19.68], [-4.73, 7.96, 30.96], [-7.64, 7.96, 30.78], [-6.67, 6.64, 28.75], [-5.7, 1.35, 28.72], [-4.74, 7.96, 26.47], [-7.65, 7.96, 26.47], [-6.68, 6.63, 24.25], [-5.7, 1.33, 24.26], [-4.75, 7.93, 22.0], [-7.68, 7.91, 22.05], [-6.75, 6.51, 19.72], [-5.8, 1.13, 19.86], [-0.85, 2.67, 30.96], [-3.76, 2.67, 30.78], [-2.79, 1.34, 28.75], [-1.82, 3.99, 28.72], [-0.86, 2.67, 26.47], [-3.77, 2.67, 26.47], [-2.78, 1.35, 24.23], [-1.82, 3.99, 24.24], [-0.84, 2.7, 21.9], [-3.76, 2.67, 22.0], [-2.94, 1.37, 19.62], [-1.7, 4.09, 19.79], [-6.67, 2.67, 30.96], [-9.58, 2.67, 30.78], [-8.61, 1.34, 28.75], [-7.64, 3.99, 28.72], [-6.68, 2.67, 26.47], [-9.59, 2.67, 26.47], [-8.62, 1.34, 24.25], [-7.65, 3.99, 24.26], [-6.65, 2.63, 22.05], [-9.56, 2.68, 22.02], [-8.51, 1.32, 19.77], [-7.54, 3.92, 19.9]], "largest_force_eV_per_A": 0.038}, "run_times": ["structure search with the learned potential PET-MAD and D3 (216 atoms): 325 s on 16 vCPUs (AMD EPYC).", "r²SCAN+rVV10 relaxation of a slab in our DFT code, 3 runs (72 to 216 atoms): 106 to 865 s each on 16 vCPUs (AMD EPYC).", "r²SCAN+rVV10 single point of a slab in our DFT code (216 atoms): 414 s on 60 vCPUs (AMD EPYC).", "r²SCAN+rVV10 single point of a slab in our DFT code, 2 runs (72 to 144 atoms): 107 to 248 s each on 16 vCPUs (AMD EPYC, Intel Xeon)."]}